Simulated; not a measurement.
{"formula": "Sr2LaTa3O11", "space_group": "Immm", "property": "vacancy", "of": {"defect": "Ta vacancy", "site": ["Ta", "4i", 0, 0, 0.1356], "charge": 0}, "method": {"name": "r²SCAN supercell, relaxed in a fixed cell", "program": "dft", "known_error": "In 25 pure metals the vacancy's energy was 0.3 eV from the measured one on average and up to 1.1 eV off, and five vacancies other than O's in compounds with a gap were 0.2 to 1.1 eV too low; no alloy or metallic compound was checked, and of magnetic compounds only two oxides, whose O vacancies were 0.3 and 0.9 eV too high."}, "notes": ["It is in a supercell of 102 atoms that repeats every 11.9 Å.", "In the compound the chemical potential of Ta is at most its element's, and wherever it is lower, the vacancy costs less by as much.", "Only the neutral defect was calculated, though in a crystal with a gap a charged one may cost less.", "An element's sites are numbered in the order in which the structure lists them.", "The values leave out spin–orbit coupling.", "The remaining notes are on the crystal's structure and ground state.", "In a wide-gap oxide of Ti, V, Nb, Ta, Mo or W, the gap in r²SCAN is typically 0 to 15% below the measured edge of absorption, by our tests."], "caution": "Some of these results are doubtful; see the notes after them.", "values": {"formation_energy_with_its_atom_put_in_its_element_eV": 14.19, "the_same_with_no_atom_moved_eV": 20.06, "element_as": "bcc Ta (space group Im-3m)", "change_of_net_moment_muB": 1.0}, "structure": {"cell": {"a": 3.956, "b": 5.705, "c": 21.598}, "sites": [["Sr", "4i", 0, 0, 0.2962], ["La", "2b", 0, 0.5, 0.5], ["Ta", "2d", 0.5, 0, 0.5], ["Ta", "4i", 0, 0, 0.1356], ["O", "2c", 0.5, 0.5, 0], ["O", "4j", 0.5, 0, 0.1207], ["O", "8l", 0, 0.2366, 0.0596], ["O", "8l", 0, 0.2376, 0.1948]], "relaxed_in": "r²SCAN", "starting_structure": "a calculated one from the Materials Project"}, "ground_state": {"method": "r²SCAN", "program": "dft", "energy_above_hull_meV_per_atom": 24, "magnetic_order": "none"}, "notes_on_the_results": {"notes": ["Of the sites that DFT relaxed, the cheapest is Ta2.", "Relaxing moves the nearest atoms: 6 O by between 0.62 Å inwards and 0.25 Å outwards. That counts only the distance from the site, and the whole move is up to 1.68 Å. The distances that shorten by 0.4 Å or more, to under 3.6 Å, are 1 O–O from 2.71 to 1.29 Å, 2 O–Sr from 3.98 to 2.78 Å, 1 O–O from 2.88 to 1.43 Å, 2 O–Sr from 3.37 to 2.88 Å, 2 O–Sr from 3.98 to 3.04 Å, 1 O–Sr from 3.98 to 3.18 Å and 20 more, which may include new bonds. One further Sr atom moves by 1.1 Å.", "The crystal's gap in r²SCAN is 3.59 eV, and the vacancy leaves 1.0 empty states in it, about 1.4 eV above the valence band.", "Many real oxides, nitrides and halides trap a hole on one or two anions beside a cation's vacancy, and a functional without exact exchange tends to spread it. So such a vacancy's empty levels may lie much deeper in the gap, and nothing here shows that it is a shallow acceptor.", "A learned potential (PET-OMat) gave DFT its first guess. It finds the crystal itself ready to distort, which may be its own error, so it didn't look for other minima, and one may be lower. Nine further starting structures for DFT, on one of the sites, had a new bond or two between the vacancy's anions, or one anion moved into the empty site. Those gave no clearly lower form. Also relaxed: Ta2 from the undistorted crystal, 0.04 eV higher (its largest move is O's 1.61 Å and its shortest new contact is O–O at 1.28 Å); Ta2 from a starting structure with an anion in the empty site, 0.08 eV higher (its largest move is O's 1.57 Å and its shortest new contact is O–O at 1.29 Å); Ta2 from a starting structure with bonded anions, 0.28 eV higher (its largest move is O's 1.35 Å and its shortest new contact is O–O at 1.28 Å); Ta2 from a starting structure with an anion in the empty site, 0.38 eV higher; Ta2 from a starting structure with bonded anions, 0.73 eV higher; Ta2 from a starting structure with bonded anions, 0.90 eV higher; Ta2 from a starting structure with bonded anions, 0.93 eV higher; Ta2 from a starting structure with an anion in the empty site, 2.25 eV higher. A further site was relaxed only with that potential, which puts Ta1 higher, though it can misrank them."]}, "run_times": {"this_property": ["The learned potential PET-OMat, relaxations of a supercell with a vacancy (101 atoms, 2 defect positions): 3.7 min on 16 vCPUs (AMD EPYC).", "r²SCAN relaxation in a fixed cell, 23 runs (8 k-points): from 84 s (101 atoms, spin-polarised, 7 steps) to 9.2 min (101 atoms, spin-polarised, 8 steps) on 16 vCPUs, summing to 93 min.", "r²SCAN single point, 27 runs: from 42 s to 4.4 min (both of those: 101 atoms, 8 k-points, spin-polarised) on 16 vCPUs, summing to 49 min.", "r²SCAN single point, 2 runs (17 atoms): 19 s (48 k-points) and 36 s (72 k-points) on 4 vCPUs (Intel Xeon).", "Together these used 39 vCPU-hours.", "Its runs, timed or not, include those on the perfect crystal, but not any shared ones behind its element's energy."]}}